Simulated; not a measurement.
{"formula": "C4H8Li2O8", "space_group": "P-1", "property": "band gap under pressure", "method": {"name": "r²SCAN+rVV10, from cells of slightly less and more volume with the shape and atoms relaxed, at 0 K", "program": "dft", "known_error": "In our tests of r²SCAN on nine mostly stiff crystals without moments, the gap's dE/d ln V was on average 1.0 eV from the measured one and its dE/dP 7 meV per GPa, though a soft crystal's error per GPa can be many times that."}, "notes": ["Its molecules, chains or layers are only weakly bound to one another, so the modulus, and any slope per GPa, is rough.", "The remaining notes are on the crystal's structure and ground state.", "The gap in r²SCAN+rVV10 is typically 20 to 30% too narrow, by our tests."], "values": {"gap_slope_with_pressure_meV_per_GPa": -42.3, "gap_slope_with_log_volume_eV": 1.32, "least_direct_gap_slope_with_log_volume_eV": 1.91, "hydrostatic_bulk_modulus_GPa": 31.3}, "structure": {"cell": {"a": 6.07, "b": 7.18, "c": 8.918, "alpha": 103.93, "beta": 91.16, "gamma": 100.55}, "sites": [["Li", "2i", 0.1472, 0.3957, 0.395], ["Li", "2i", 0.1608, 0.0025, 0.7727], ["H", "2i", 0.0984, 0.2337, 0.1085], ["H", "2i", 0.1371, 0.7062, 0.8523], ["H", "2i", 0.1344, 0.5829, 0.1282], ["H", "2i", 0.2226, 0.1633, 0.5191], ["H", "2i", 0.2565, 0.9187, 0.1267], ["H", "2i", 0.4497, 0.3071, 0.5526], ["H", "2i", 0.4684, 0.4872, 0.1985], ["H", "2i", 0.4582, 0.0728, 0.3495], ["C", "2i", 0.1028, 0.7469, 0.3566], ["C", "2i", 0.2496, 0.6754, 0.2253], ["C", "2i", 0.3807, 0.8447, 0.1669], ["C", "2i", 0.4948, 0.2369, 0.9741], ["O", "2i", 0.0096, 0.1282, 0.6586], ["O", "2i", 0.0128, 0.7554, 0.812], ["O", "2i", 0.1002, 0.6702, 0.4693], ["O", "2i", 0.2851, 0.1837, 0.9679], ["O", "2i", 0.3381, 0.2349, 0.4668], ["O", "2i", 0.3872, 0.5641, 0.2811], ["O", "2i", 0.3858, 0.6446, 0.9132], ["O", "2i", 0.4654, 0.0236, 0.7185]], "relaxed_in": "r²SCAN+rVV10", "starting_structure": "a measured one from the Crystallography Open Database"}, "ground_state": {"method": "r²SCAN+rVV10", "program": "dft", "energy_above_hull_meV_per_atom": 91, "band_gap_eV": 5.14, "magnetic_order": "none"}, "notes_on_the_results": {"notes": ["With 2% less and more volume (steps of 0.02 in ln V), and the shape and atoms relaxed, the pressure changes by +0.66 and −0.59 GPa, which is a bulk modulus of 31.3 GPa. Each 1% of volume changes a by 0.22%, b by 0.35% and c by 0.39%, and the angles too.", "The r²SCAN+rVV10 gap changes by −26 meV when squeezed and by +27 meV when stretched, so dE/d ln V is 1.32 eV and dE/dP is −42.3 meV per GPa.", "The least direct gap changes by −38 meV when squeezed and by +38 meV when stretched, so its dE/d ln V is 1.91 eV and its dE/dP is −61.1 meV per GPa."]}, "run_times": {"this_property": ["r²SCAN+rVV10 relaxation in a fixed cell, 9 runs (44 atoms, 120 k-points): from 13 s (1 step) to 71 s (8 steps) on 16 vCPUs (AMD EPYC), summing to 7.5 min.", "r²SCAN+rVV10 single point with band energies, 3 runs (44 atoms, bands at 77 k-points): from 12 s (36 k-points) to 15 s (32 k-points) on 16 vCPUs (AMD EPYC), summing to 41 s.", "Together these used 2.2 vCPU-hours."]}}